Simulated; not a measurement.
{"formula": "La2Ru12P7", "space_group": "P-6", "property": "orbital make-up of the electronic states", "method": {"name": "r²SCAN, with Löwdin's projections of the states", "program": "our DFT code", "known_error": "In our tests on 61 crystals, our DFT code and VASP agreed within 0.05 eV on a centre and 1 point on a share nine times in ten, but another choice of orbitals often changes a share by 10 to 60% of itself, and typically moves a centre by 0.1 eV, or by 0.3 for an early metal's d and 0.7 for a metal's p."}, "notes": ["Our DFT code projects the states on free atoms' orbitals, made orthogonal by Löwdin's method, and our own script averages over energy, so counts and shares are approximate.", "A shell's centre is the mean energy of the middle 80% of its filled states, over all its element's atoms, and its marks are the means around their 10% and 90% points. Its count includes its share of the bonds, so a formally empty shell has one too.", "Energies are from the Fermi level, and states are counted down to −12 eV, or −17 for La 5d and P 3p. A shell may have gaps between its marks, so its centre is a mean and needn't be a level. Weight in a distant band can pull a mark far out, and the centre too.", "Densities of states are of both spins, and are converged to about 5%, except beside narrow peaks and in dips. Those at the Fermi level are averaged over about 0.1 eV, so beside a steep edge they take in its tail.", "The rest of the states lies in shells that aren't named, such as most elements' outer s, or in no orbital, as between the atoms. Most metals' empty p shells aren't projected on, so their neighbours' counts and shares take in part of that weight.", "The d shell of La is wide enough to take in part of the neighbours' states, so its weight in the filled states and at the Fermi level can be too high.", "The f shell of La is empty in the free atom, so its count is mixed in from other states, and its weight in the filled states and at the Fermi level depends much on the projection."], "values": {"filled_shells": {"La 5d": {"electrons_per_atom": 2.3, "centre_eV": -2.94, "lower_mark_eV": null, "upper_mark_eV": -0.5}, "La 4f": {"electrons_per_atom": 0.2, "centre_eV": -1.89, "lower_mark_eV": -5.4, "upper_mark_eV": -0.3}, "Ru 4d": {"electrons_per_atom": 7.3, "centre_eV": -2.71, "lower_mark_eV": -5.8, "upper_mark_eV": -0.7}, "P 3p": {"electrons_per_atom": 3.3, "centre_eV": -5.14, "lower_mark_eV": -6.8, "upper_mark_eV": -2.1}}, "states_at_the_fermi_level_per_eV_per_atom": 0.42, "mean_states_per_eV_per_atom_in_ranges_from_the_fermi_level": {"−1.5 to 0 eV": 0.98, "−0.3 to 0 eV": 0.58, "0 to 0.3 eV": 0.3, "0 to 1.5 eV": 0.51}, "shares_at_the_fermi_level_percent": {"Ru 4d": 71, "P 3p": 11, "La 5d": 8, "La 4f": 2, "the rest": 9}, "states_at_the_fermi_level_per_eV_per_atom_of_its_element": {"La 5d": 0.34, "La 4f": 0.073, "Ru 4d": 0.53, "P 3p": 0.14}}, "structure": {"cell": {"a": 9.458, "c": 3.961}, "sites": [["La", "1a", 0, 0, 0], ["La", "1d", "1/3", "2/3", 0.5], ["Ru", "3j", 0.0882, 0.398, 0], ["Ru", "3j", 0.3979, 0.2236, 0], ["Ru", "3k", 0.0565, 0.7725, 0.5], ["Ru", "3k", 0.5482, 0.1278, 0.5], ["P", "1e", "2/3", "1/3", 0], ["P", "3j", 0.0858, 0.646, 0], ["P", "3k", 0.2746, 0.0477, 0.5]], "relaxed_in": "r²SCAN", "starting_structure": "a calculated one from the Alexandria database"}, "ground_state": {"method": "r²SCAN", "program": "our DFT code", "energy_above_hull_meV_per_atom": 0, "magnetic_order": "none"}, "notes_on_the_results": {"notes": ["Part of La 5d lies far down, among the s bands, which pull its lower mark down to −9.0 eV, so that isn't given as a value.", "Within 1.5 eV of the Fermi level the density of states, per eV and atom and averaged over about 0.1 eV, is highest (1.42) at the lower end of that range. Within 1.5 eV of the Fermi level it is lowest (0.18) at +0.30 eV."]}, "run_times": {"this_property": ["Our DFT code, r²SCAN single point with density of states (21 atoms, 225 k-points, 1,088-point k-mesh for the density of states): 64 s on 16 vCPUs (AMD EPYC)."]}}